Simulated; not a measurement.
{"formula": "MnNi6Ir2", "space_group": "P-1", "property": "orbital make-up of the electronic states", "method": {"name": "r²SCAN, with Löwdin's projections of the states", "program": "our DFT code", "known_error": "In our tests on 61 crystals, our DFT code and VASP agreed within 0.05 eV on a centre and 1 point on a share nine times in ten, but another choice of orbitals often changes a share by 10 to 60% of itself, and typically moves a centre by 0.1 eV, or by 0.3 for an early metal's d and 0.7 for a metal's p."}, "notes": ["Our DFT code projects the states on free atoms' orbitals, made orthogonal by Löwdin's method, and our own script averages over energy, so counts and shares are approximate.", "A shell's centre is the mean energy of the middle 80% of its filled states, over all its element's atoms, and its marks are the means around their 10% and 90% points. Its count includes its share of the bonds, so a formally empty shell has one too.", "Energies are from the Fermi level, and states are counted down to −12 eV. A shell may have gaps between its marks, so its centre is a mean and needn't be a level. Weight in a distant band can pull a mark far out, and the centre too.", "Densities of states are of both spins, and are converged to about 5%, except beside narrow peaks and in dips. Those at the Fermi level are averaged over about 0.1 eV, so beside a steep edge they take in its tail.", "The rest of the states lies in shells that aren't named, such as most elements' outer s, or in no orbital, as between the atoms. Most metals' empty p shells aren't projected on, so their neighbours' counts and shares take in part of that weight.", "These states are calculated without spin–orbit coupling, which would split Ir 5d.", "The remaining notes are on the crystal's structure and ground state.", "r²SCAN can give a metal moments that are too large, or that the real one lacks, and can choose the wrong order."], "caution": "The crystal's structure or ground state is in some doubt; see the notes after the results.", "values": {"filled_shells": {"Mn 3d": {"electrons_per_atom": 5.6, "centre_eV": -2.72, "lower_mark_eV": -5.2, "upper_mark_eV": -0.8}, "Ni 3d": {"electrons_per_atom": 8.8, "centre_eV": -2.21, "lower_mark_eV": -4.3, "upper_mark_eV": -0.7}, "Ir 5d": {"electrons_per_atom": 8.0, "centre_eV": -3.67, "lower_mark_eV": -5.9, "upper_mark_eV": -0.7}}, "states_at_the_fermi_level_per_eV_per_atom": 0.99, "mean_states_per_eV_per_atom_in_ranges_from_the_fermi_level": {"−1.5 to 0 eV": 1.65, "−0.3 to 0 eV": 0.99, "0 to 0.3 eV": 0.95, "0 to 1.5 eV": 0.68}, "shares_at_the_fermi_level_percent": {"Ni 3d": 67, "Ir 5d": 21, "Mn 3d": 5, "the rest": 7}, "states_at_the_fermi_level_per_eV_per_atom_of_its_element": {"Mn 3d": 0.45, "Ni 3d": 0.99, "Ir 5d": 0.94}}, "structure": {"cell": {"a": 4.408, "b": 4.468, "c": 5.694, "alpha": 74.99, "beta": 82.88, "gamma": 80.4}, "sites": [["Mn", "1a", 0, 0, 0], ["Ni", "2i", 0.1124, 0.5545, 0.7639], ["Ni", "2i", 0.2227, 0.1131, 0.5506], ["Ni", "2i", 0.3287, 0.6649, 0.341], ["Ir", "2i", 0.4434, 0.2278, 0.1136]], "relaxed_in": "r²SCAN", "starting_structure": "a calculated one from the Alexandria database"}, "ground_state": {"method": "r²SCAN", "program": "our DFT code", "energy_above_hull_meV_per_atom": 51, "magnetic_order": "ferromagnetic"}, "notes_on_the_results": {"notes": ["Within 1.5 eV of the Fermi level the density of states, per eV and atom and averaged over about 0.1 eV, is highest (2.47) at the lower end of that range. Within 1.5 eV of the Fermi level it is lowest (0.38) at +1.45 eV.", "The remaining notes are on the crystal's structure and ground state.", "A non-collinear magnetic order, of which none was calculated, is likely to be lower."]}, "run_times": {"this_property": ["Our DFT code, r²SCAN single point with density of states (9 atoms, 448 k-points, 2,700-point k-mesh for the density of states, spin-polarised): 2.8 min on 16 vCPUs (AMD EPYC)."]}}